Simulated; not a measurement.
{"formula": "MnPd6Au2", "space_group": "P-1", "property": "electric field gradients and quadrupole couplings", "method": {"name": "r²SCAN", "program": "our DFT code", "known_error": "These runs use our DFT code's usual PAW data, as the ground state did."}, "notes": ["The gradients are for atoms at rest. Vzz is the tensor's principal value of largest size. A coupling is the size of eQVzz/h, for the isotope's tabulated quadrupole moment Q (Stone, IAEA, INDC(NDS)-0833, 2021). A site's number counts its element's sites in the structure's order.", "Spin–orbit coupling is left out, which can move the gradients at and beside Au. In our tests it moved some heavy elements' by next to nothing, and Bi's in Bi₂Se₃ by over half.", "The gradients are those of the magnetic state, whose order, uneven filling of the orbitals or slight distortion can give a site a gradient or an asymmetry that the structure's symmetry forbids. Where it makes a site's atoms differ, the largest is given. An NQR line leaves out the hyperfine field of that order, which would split it.", "The remaining notes are on the crystal's structure and ground state.", "r²SCAN can give a metal moments that are too large, or that the real one lacks, and can choose the wrong order."], "caution": "Some of these results are doubtful; see the notes after them.", "values": {"sites": {"Mn": {"Vzz_1e21_V_per_m2": 0.41, "asymmetry": 0.71, "isotope": "55Mn", "quadrupole_coupling_size_MHz": 3.3, "highest_NQR_line_MHz": 0.915}, "Pd1": {"Vzz_1e21_V_per_m2": 1.48, "asymmetry": 0.13, "isotope": "105Pd", "quadrupole_coupling_size_MHz": 23.5, "highest_NQR_line_MHz": 7.04}, "Pd2": {"Vzz_1e21_V_per_m2": -2.18, "asymmetry": 0.49, "isotope": "105Pd", "quadrupole_coupling_size_MHz": 34.8, "highest_NQR_line_MHz": 10.0}, "Pd3": {"Vzz_1e21_V_per_m2": 1.61, "asymmetry": 0.63, "isotope": "105Pd", "quadrupole_coupling_size_MHz": 25.8, "highest_NQR_line_MHz": 7.24}, "Au": {"Vzz_1e21_V_per_m2": 4.92, "asymmetry": 0.38, "Vzz_axis": "towards a neighbouring Mn", "isotope": "197Au", "quadrupole_coupling_size_MHz": 65.0, "highest_NQR_line_MHz": 33.3}}}, "structure": {"cell": {"a": 4.835, "b": 4.842, "c": 7.082, "alpha": 76.57, "beta": 83, "gamma": 59.98}, "sites": [["Mn", "1a", 0, 0, 0], ["Pd", "2i", -0.0001, 0.7812, 0.6714], ["Pd", "2i", 0.3326, 0.3327, 0.9997], ["Pd", "2i", 0.3337, 0.111, 0.6728], ["Au", "2i", 0.3308, 0.5536, 0.3295]], "relaxed_in": "r²SCAN", "starting_structure": "a calculated one from the Alexandria database"}, "ground_state": {"method": "r²SCAN", "program": "our DFT code", "energy_above_hull_meV_per_atom": 18, "magnetic_order": "antiferromagnetic"}, "notes_on_the_results": {"notes": ["At Au, a coarser mesh of k-points changes the gradient by 6%.", "By Löwdin's projections in our DFT code, Au's d orbitals hold 9.71 electrons, and dxy + dx²−y² − (dxz + dyz)/2 − dz² is 0.00, with z along the axis of Vzz. These counts move charge from anions to cations, so they compare only between sites with like neighbours, and to about 0.03 electron. A positive imbalance makes Vzz more positive, but uneven p orbitals, which aren't counted, often outweigh it.", "The gradient at Pd1, Pd2 and Pd3 is what is left of large parts that cancel. In our repeats of gradients over 0.3 × 10²¹ V/m² that passed our other checks, our DFT code's and VASP's sizes differed by over a quarter at 3 of 36 sites of Pd.", "The gradient at Au is less sure than the known error says. Those of linear gold(I) were 11 to 38% too small, and those of square-planar gold(III) up to 1.9 mm/s off, most of all where the measured one is near zero.", "At Mn, Pd1, Pd2 and Pd3, a coarser mesh of k-points may change the gradient by up to a quarter, or by 0.04 × 10²¹ V/m² where it is small.", "The remaining notes are on the crystal's structure and ground state.", "Another structure of this formula, one from OQMD in space group C2/m, lies 15 meV per atom below the crystal."]}, "run_times": {"this_property": ["Our DFT code, r²SCAN single point with electric field gradients (18 atoms, 704 k-points, spin-polarised): 3.8 min on 60 vCPUs (Intel Xeon).", "Our DFT code, r²SCAN single point with electric field gradients on a coarser k-mesh as a check (18 atoms, 300 k-points, spin-polarised): 4.3 min on 16 vCPUs (Intel Xeon).", "Our DFT code, r²SCAN single point (18 atoms, 300 k-points, spin-polarised): 98 s on 16 vCPUs (AMD EPYC).", "Together these used 5.4 vCPU-hours."]}}